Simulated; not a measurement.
{"formula": "BaMg2ZnSe4", "space_group": "Cmcm", "property": "Bader charges", "method": {"name": "r²SCAN+rVV10, with Bader's analysis of the density", "program": "our DFT code", "known_error": "In our tests on over 100 crystals, our DFT code's and VASP's mean charges of an element differed by 0.01 e in the median, and by about 0.3 e at most, in perchlorates, where our DFT code's match a calculation with all the electrons."}, "notes": ["Sites are numbered by element in the order of the structure's list, and are given only where an element's atoms differ by 0.05 e or more.", "A Bader charge is not an oxidation state: in a salt it's usually smaller, and in an alloy it also counts how the atoms share the space.", "Our own script averages the atoms' charges, and gives any maximum of the density on a bond between two like atoms of a non-metal or metalloid to those atoms.", "The remaining notes are on the crystal's structure and ground state.", "The gap in r²SCAN+rVV10 is typically 20 to 30% too narrow, by our tests."], "values": {"mean_charges_e": {"Ba": 1.44, "Mg": 1.69, "Zn": 0.77, "Se": -1.4}, "charges_of_unlike_sites_e": {"Se1": -1.62, "Se2": -1.22, "Se3": -1.38}, "mean_basin_volumes_Å3": {"Ba": 26.3, "Mg": 6.5, "Zn": 12.9, "Se": 35.1}}, "structure": {"cell": {"a": 4.03, "b": 13.692, "c": 13.946}, "sites": [["Ba", "4c", 0, 0.122, 0.25], ["Mg", "8f", 0, 0.3749, 0.0509], ["Zn", "4c", 0, 0.8417, 0.25], ["Se", "4a", 0, 0, 0], ["Se", "4c", 0, 0.441, 0.25], ["Se", "8f", 0, 0.2565, 0.6074]], "relaxed_in": "r²SCAN+rVV10", "starting_structure": "a calculated one from the Alexandria database"}, "ground_state": {"method": "r²SCAN+rVV10", "program": "our DFT code", "energy_above_hull_meV_per_atom": 77, "magnetic_order": "none"}, "run_times": {"this_property": ["Our DFT code, r²SCAN+rVV10 single point with Bader charges (16 atoms, 96 k-points): 54 s on 4 vCPUs (AMD EPYC)."]}}